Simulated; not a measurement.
{"formula": "SrMgSi2O6", "space_group": "C2/c", "property": "relaxed structure and formation energy", "method": {"name": "r²SCAN", "program": "dft", "known_error": "On oxides and halides in our tests, it missed measured formation enthalpies by 0.07 eV per atom and volumes by 1% on average. Its competing phases and elements may have used any of our builds. Put on one zero, their energies agreed within 0.13 meV per atom in nine of ten, but about one magnetic run in fifty ended in another state."}, "notes": ["A learned potential took the relaxation's first steps, and DFT finished it. No distortion of lower symmetry was looked for, except any that an order of spins or orbitals brings, so the crystal may be unstable against one.", "The hull is built from a list of measured and predicted phases of these elements, in the same method. Most of those were relaxed by a learned potential and then loosely by DFT, which in a few left the potential's cell as it was.", "A label such as O1 counts that element's sites, in the structure's order.", "The formation energy is relative to fcc Sr (ferromagnetic in r²SCAN, unlike the real metal; the moments lower that metal by about 8 meV per Sr atom), hcp Mg, diamond Si and O₂ molecules.", "The gap in r²SCAN is typically 20 to 30% too narrow, by our tests."], "values": {"formation_energy_eV_per_atom": -3.064, "energy_above_hull_meV_per_atom": 114, "cohesive_energy_eV_per_atom": 6.05, "band_gap_eV": 5.08, "gap_is_direct": false, "least_direct_gap_eV": 5.1, "density_g_per_cm3": 3.25, "volume_Å3_per_atom": 13.51, "magnetic_order": "none", "dimensions_of_bonding": 3, "is_polar": false, "nearest_neighbours_Å": {"Si–O": 1.6, "Mg–O": 1.92, "Sr–O": 2.43}, "neighbours": {"Sr": "6 O (4 at 2.43 and 2 at 2.61 Å) [2 more O at 3.40 Å]", "Mg": "4 O (2 at 1.92 and 2 at 2.00 Å) [MgO₄, with angles of 90, 99, 104 and 148°]", "Si": "4 O (1 at 1.60, 1 at 1.63 and 2 at 1.66 Å) [SiO₄ tetrahedron, angles 105 to 115°]", "O1": "1 Si at 1.60 Å, 1 Mg at 1.92 Å and 1 Sr at 2.43 Å", "O2": "1 Si at 1.63 Å, 1 Mg at 2.00 Å and 2 Sr at 2.43 and 2.61 Å", "O3": "2 Si at 1.66 Å (154° apart)"}, "shortest_distances_of_other_pairs_Å": {"Sr–Mg": 3.08, "Mg–Si": 3.14, "Si–Si": 3.24, "Sr–Si": 3.53, "Sr–Sr": 3.61}, "lowest_mixture_of_other_formulas": [{"formula": "MgSiO3", "space_group": "P2_1/c", "share_of_atoms": 0.5, "formation_energy_eV_per_atom": -3.069, "structure_is_from": "the Materials Project"}, {"formula": "SrSiO3", "space_group": "C2/c", "share_of_atoms": 0.5, "formation_energy_eV_per_atom": -3.271, "structure_is_from": "the Materials Project"}], "energy_above_that_mixture_meV_per_atom": 106}, "structure": {"cell": {"a": 10.059, "b": 10.295, "c": 5.567, "beta": 110.41}, "sites": [["Sr", "4e", 0, 0.1116, 0.25], ["Mg", "4e", 0, 0.7605, 0.25], ["Si", "8f", 0.1983, 0.4199, 0.1828], ["O", "8f", 0.1058, 0.2908, 0.0946], ["O", "8f", 0.1308, 0.1021, 0.7092], ["O", "8f", 0.1625, 0.4868, 0.4246]], "relaxed_in": "r²SCAN", "before_relaxation": {"source": "a calculated one from the Alexandria database", "space_group": "C2/c", "cell": {"a": 10.319, "b": 10.324, "c": 5.653, "beta": 111.28}, "sites": [["Sr", "4e", 0, 0.1139, 0.25], ["Mg", "4e", 0, 0.7593, 0.25], ["Si", "8f", 0.2016, 0.4196, 0.1764], ["O", "8f", 0.1069, 0.2907, 0.0966], ["O", "8f", 0.1293, 0.1032, 0.7082], ["O", "8f", 0.1663, 0.4941, 0.4092]]}}, "notes_on_the_results": {"notes": ["Through its 6 O, Sr shares edges with 2 Sr and 3 Mg, and corners with 6 Si. Through its 4 O, Mg shares edges with 3 Sr, and corners with 4 Si. Through its 4 O, Si shares corners with 3 Sr, 2 Mg and 2 Si (Si–O–Si 154°).", "The crystal lies 114 meV per atom above another structure of this formula, one from our own calculations in space group C2/c too but with its atoms arranged differently. That structure has a formation energy of −3.178 eV per atom and 11.5 Å³ per atom, and is listed with 20 atoms in its primitive cell. On its own mesh of k-points, that structure's gap is 5.8 eV in r²SCAN.", "No moments survive from a start with parallel spins.", "The band gap is indirect, from the zone-boundary point k = (0, 1, 0) to Γ. The least direct gap lies at Γ. Here k is in the reciprocal axes of the conventional cell."]}, "run_times": {"relaxation_and_ground_state": ["The learned potential PET-MAD, first guess at the structure, which DFT may not use (20 atoms): 15 s on 4 vCPUs (AMD EPYC).", "r²SCAN single point (20 atoms, 36 k-points, spin-polarised): 14 s on 4 vCPUs (AMD EPYC).", "r²SCAN single point (20 atoms, 144 k-points): 8 s on 16 vCPUs (AMD EPYC).", "r²SCAN relaxation (20 atoms, 36 k-points, 5 steps): 10 s on 16 vCPUs (AMD EPYC).", "r²SCAN single point with band energies (20 atoms, 36 k-points, bands at 64 k-points): 10 s on 16 vCPUs (AMD EPYC).", "r²SCAN single point with band energies (20 atoms, 36 k-points, bands at 24 k-points): 8 s on 4 vCPUs (AMD EPYC).", "Together these used 9.9 vCPU-minutes."]}}